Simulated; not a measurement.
{"material": "monolayer WSSe (Se side down) on TiN(100)", "family": "contacts to monolayer semiconductors", "design": {"channel": "Se-down-WSSe", "contact": "TiN", "face": null}, "system": "monolayer WSSe (Se side down) on TiN(100)", "channel": "WSSe (Se side down)", "contact": "TiN", "contact_structure": "rock salt", "contact_face": "(100)", "method": "One unstrained sheet on a slab of the contact, relaxed in r²SCAN+rVV10 by our DFT code, with 0.1 eV of Gaussian smearing, from a structure that the learned potential PET-MAD had chosen and relaxed. The free sheet's HSE06 band edges, with spin–orbit shifts from r²SCAN in VASP, are placed by the electrostatic potential at the sheet's innermost atoms. The values are the cells' weighted mean.", "check_against_measurements": {"summary": "Against published spectra of 18 monolayers on clean conductors (such as those of Bruix et al.), hole barriers were 0.20 eV off (root mean square, and 0.64 at worst), and the change from one channel to another 0.13 eV off, while three monolayer transistors' electron barriers (Xing et al. and Liu et al.) were 0.16 to 0.63 eV under the calculated ones. The change from one contact to another is much less sure: in those spectra it was 0.23 eV off, no better than predicting no change (0.20), and in devices, mostly of thicker flakes that were calculated as one sheet, it was 0.34 eV off against 0.42, a gain that rests on one laboratory's series, with only 5 of 14 large calculated changes measured at half their size or more. One more measured contact gave no result, as its relaxation didn't settle. A later comparison, with one spectrum each of MoSSe, WSSe, PtTe₂, phosphorene, arsenene and PbI₂ (such as that of Sakano et al.), was worse: their hole barriers were 0.38 eV off (0.73 for phosphorene), and a change of channel 0.41 eV, against 0.73 for predicting none. Beyond those, only the dichalcogenides of Mo and W, PtSe₂, InSe and GaSe were compared. The other properties, the metallic compounds and most of the other contacts weren't.", "properties": {"electron barrier": {"bar": "missed, with an error of 0.23 eV in a change of contact in spectra, against 0.20 for predicting no change, though it met the bar in devices and, over all the spectra, for a change of channel", "least_change_taken_as_resolved": "0.45 eV"}, "hole barrier": {"bar": "missed, with an error of 0.23 eV in a change of contact in spectra, against 0.20 for predicting no change, though it met the bar in devices and, over all the spectra, for a change of channel", "least_change_taken_as_resolved": "0.45 eV"}}, "failed": {"a barrier's change between two contacts, against spectra": "an error in a change of 0.23 eV, against a bar of 0.40 and 0.20 for predicting no change, though it beat that against devices"}}, "limits": "This is an ideal, clean and static contact to an undoped sheet, unlike a metal that is evaporated straight onto one. The free sheet's edges are moved rigidly, which leaves out the contact's screening of the gap and the mixing of their states. Barriers read from transistors can be far lower. Only pure Fe, Co and Ni have spin, and no charge density wave is looked for, though a contact's free top layer can relax into one. The sheet can shift one thin slab's work function by up to about 0.3 eV.", "notes": ["its edges are moved with the potential at its middle, so once carriers enter a band that lies on one side, the barriers can be off by about 0.3 eV"], "definitions": "The electron barrier is the sheet's conduction edge less the Fermi level, and the hole barrier the Fermi level less its valence edge. The spacing is between the two facing planes of atoms. The work of separation parts the two without letting either relax.", "free_sheet": {"structure": "Janus 2H", "lattice_A": [3.233, 3.233], "ionisation_energy_eV": 5.216, "electron_affinity_eV": 3.286}, "values": {"electron_barrier_eV": 0.278, "hole_barrier_eV": 1.652, "work_function_of_slab_underside_eV": 2.857, "vacuum_level_change_on_adding_sheet_eV": 1.438, "rigid_work_of_separation_J_per_m2": 0.554, "spacing_between_outer_planes_A": 3.141}, "cells": [{"contact_thickness": "5 planes", "contact_strains": [0.0422, -0.0268], "area_A2": 108.62, "weight": 0.5, "values": {"electron_barrier_eV": 0.275, "hole_barrier_eV": 1.655, "work_function_of_slab_underside_eV": 2.84, "vacuum_level_change_on_adding_sheet_eV": 1.451, "rigid_work_of_separation_J_per_m2": 0.563, "spacing_between_outer_planes_A": 3.126}, "largest_force_eV_per_A": 0.008, "structure_from_learned_potential": {"cell_A": [[-9.699, 0.0, 0.0], [3.233, -11.199, 0.0], [0.0, 0.0, 28.885]], "symbols": ["W", "S", "Se", "W", "S", "Se", "W", "S", "Se", "W", "S", "Se", "W", "S", "Se", "W", "S", "Se", "W", "S", "Se", "W", "S", "Se", "W", "S", "Se", "W", "S", "Se", "W", "S", "Se", "W", "S", "Se", "Ti", "Ti", "Ti", "Ti", "Ti", "Ti", "Ti", "Ti", "Ti", "Ti", "Ti", "Ti", "N", "N", "N", "N", "N", "N", "N", "N", "N", "N", "N", "N", "Ti", "Ti", "Ti", "Ti", "Ti", "Ti", "Ti", "Ti", "Ti", "Ti", "Ti", "Ti", "N", "N", "N", "N", "N", "N", "N", "N", "N", "N", "N", "N", "Ti", "Ti", "Ti", "Ti", "Ti", "Ti", "Ti", "Ti", "Ti", "Ti", "Ti", "Ti", "N", "N", "N", "N", "N", "N", "N", "N", "N", "N", "N", "N", "Ti", "Ti", "Ti", "Ti", "Ti", "Ti", "Ti", "Ti", "Ti", "Ti", "Ti", "Ti", "N", "N", "N", "N", "N", "N", "N", "N", "N", "N", "N", "N", "Ti", "Ti", "Ti", "Ti", "Ti", "Ti", "Ti", "Ti", "Ti", "Ti", "Ti", "Ti", "N", "N", "N", "N", "N", "N", "N", "N", "N", "N", "N", "N"], "positions_A": [[-4.71, -9.794, 20.275], [-4.698, -7.947, 21.836], [-4.68, -7.901, 18.597], [-6.305, -7.002, 20.309], [-6.317, -5.148, 21.874], [-6.314, -5.12, 18.65], [-7.933, -4.202, 20.348], [-7.947, -2.32, 21.865], [-7.963, -2.359, 18.638], [-1.478, -9.795, 20.298], [-1.466, -7.944, 21.852], [-1.445, -7.906, 18.634], [-3.079, -6.994, 20.322], [-3.093, -5.141, 21.883], [-3.078, -5.104, 18.672], [-4.711, -4.19, 20.352], [-4.731, -2.312, 21.871], [-4.727, -2.331, 18.653], [-6.345, -1.388, 20.314], [-6.338, 0.484, 21.829], [-6.329, 0.477, 18.591], [1.766, -9.809, 20.294], [1.784, -7.953, 21.844], [1.786, -7.936, 18.615], [0.165, -7.009, 20.33], [0.158, -5.15, 21.884], [0.155, -5.138, 18.672], [-1.469, -4.203, 20.367], [-1.48, -2.319, 21.878], [-1.496, -2.36, 18.665], [-3.107, -1.396, 20.337], [-3.094, 0.482, 21.844], [-3.096, 0.455, 18.624], [0.133, -1.404, 20.321], [0.15, 0.475, 21.83], [0.133, 0.438, 18.588], [-5.915, -1.874, 15.4], [-2.956, -0.928, 15.397], [0.007, 0.013, 15.42], [-5.124, -4.678, 15.4], [-2.153, -3.734, 15.399], [0.82, -2.79, 15.402], [-4.322, -7.483, 15.416], [-1.353, -6.542, 15.397], [1.61, -5.595, 15.398], [-3.492, -10.278, 15.416], [-0.539, -9.335, 15.398], [2.413, -8.392, 15.41], [-5.386, -9.334, 15.518], [-2.431, -8.408, 15.512], [0.531, -7.46, 15.508], [-7.803, -0.93, 15.518], [-1.605, -11.205, 15.513], [1.356, -10.258, 15.511], [-6.999, -3.732, 15.513], [-4.026, -2.806, 15.503], [-1.065, -1.857, 15.503], [-6.2, -6.536, 15.515], [-3.234, -5.608, 15.5], [-0.273, -4.658, 15.5], [-7.813, -0.933, 13.386], [-4.85, 0.0, 13.386], [1.347, -10.266, 13.386], [-7.005, -3.733, 13.386], [-4.041, -2.8, 13.386], [-1.078, -1.867, 13.386], [-6.197, -6.533, 13.386], [-3.233, -5.6, 13.386], [-0.269, -4.666, 13.386], [-5.388, -9.333, 13.386], [-2.425, -8.4, 13.386], [0.539, -7.466, 13.386], [2.425, -8.4, 13.394], [-4.311, -7.466, 13.394], [-1.347, -6.533, 13.394], [3.233, -11.199, 13.394], [-3.502, -10.266, 13.394], [-0.539, -9.333, 13.394], [0.808, -2.8, 13.394], [-5.927, -1.867, 13.394], [-2.964, -0.933, 13.394], [1.616, -5.6, 13.394], [-5.119, -4.666, 13.394], [-2.155, -3.733, 13.394], [3.233, -11.199, 11.276], [-3.502, -10.266, 11.276], [-0.539, -9.333, 11.276], [0.808, -2.8, 11.276], [-5.927, -1.867, 11.276], [-2.964, -0.933, 11.276], [1.616, -5.6, 11.276], [-5.119, -4.666, 11.276], [-2.155, -3.733, 11.276], [2.425, -8.4, 11.276], [-4.311, -7.466, 11.276], [-1.347, -6.533, 11.276], [0.539, -7.466, 11.272], [-6.197, -6.533, 11.272], [-3.233, -5.6, 11.272], [1.347, -10.266, 11.272], [-5.388, -9.333, 11.272], [-2.425, -8.4, 11.272], [-1.078, -1.867, 11.272], [-7.813, -0.933, 11.272], [-1.616, -11.199, 11.272], [-0.269, -4.666, 11.272], [-7.005, -3.733, 11.272], [-4.041, -2.8, 11.272], [1.347, -10.266, 9.168], [-5.388, -9.333, 9.168], [-2.425, -8.4, 9.168], [-1.078, -1.867, 9.168], [-7.813, -0.933, 9.168], [-1.616, -11.199, 9.168], [-0.269, -4.666, 9.168], [-7.005, -3.733, 9.168], [-4.041, -2.8, 9.168], [0.539, -7.466, 9.168], [-6.197, -6.533, 9.168], [-3.233, -5.6, 9.168], [-1.347, -6.533, 9.158], [1.616, -5.6, 9.158], [-5.119, -4.666, 9.158], [-0.539, -9.333, 9.158], [2.425, -8.4, 9.158], [-4.311, -7.466, 9.158], [-2.964, -0.933, 9.158], [3.233, -11.199, 9.158], [-3.502, -10.266, 9.158], [-2.155, -3.733, 9.158], [0.808, -2.8, 9.158], [-5.927, -1.867, 9.158], [-0.539, -9.333, 7.174], [2.425, -8.4, 7.174], [-4.311, -7.466, 7.174], [-2.964, -0.933, 7.174], [0.0, 0.0, 7.174], [-3.502, -10.266, 7.174], [-2.155, -3.733, 7.174], [0.808, -2.8, 7.174], [-5.927, -1.867, 7.174], [-1.347, -6.533, 7.174], [1.616, -5.6, 7.174], [-5.119, -4.666, 7.174], [-3.233, -5.6, 7.0], [-0.269, -4.666, 7.0], [-7.005, -3.733, 7.0], [-2.425, -8.4, 7.0], [0.539, -7.466, 7.0], [-6.197, -6.533, 7.0], [-1.616, -11.199, 7.0], [1.347, -10.266, 7.0], [-5.388, -9.333, 7.0], [-4.041, -2.8, 7.0], [-1.078, -1.867, 7.0], [-7.813, -0.933, 7.0]]}, "structure_after_dft": {"cell_A": [[-9.699, 0.0, 0.0], [3.233, -11.199, 0.0], [0.0, 0.0, 28.885]], "symbols": ["W", "S", "Se", "W", "S", "Se", "W", "S", "Se", "W", "S", "Se", "W", "S", "Se", "W", "S", "Se", "W", "S", "Se", "W", "S", "Se", "W", "S", "Se", "W", "S", "Se", "W", "S", "Se", "W", "S", "Se", "Ti", "Ti", "Ti", "Ti", "Ti", "Ti", "Ti", "Ti", "Ti", "Ti", "Ti", "Ti", "N", "N", "N", "N", "N", "N", "N", "N", "N", "N", "N", "N", "Ti", "Ti", "Ti", "Ti", "Ti", "Ti", "Ti", "Ti", "Ti", "Ti", "Ti", "Ti", "N", "N", "N", "N", "N", "N", "N", "N", "N", "N", "N", "N", "Ti", "Ti", "Ti", "Ti", "Ti", "Ti", "Ti", "Ti", "Ti", "Ti", "Ti", "Ti", "N", "N", "N", "N", "N", "N", "N", "N", "N", "N", "N", "N", "Ti", "Ti", "Ti", "Ti", "Ti", "Ti", "Ti", "Ti", "Ti", "Ti", "Ti", "Ti", "N", "N", "N", "N", "N", "N", "N", "N", "N", "N", "N", "N", "Ti", "Ti", "Ti", "Ti", "Ti", "Ti", "Ti", "Ti", "Ti", "Ti", "Ti", "Ti", "N", "N", "N", "N", "N", "N", "N", "N", "N", "N", "N", "N"], "positions_A": [[-4.708, -9.788, 20.248], [-4.695, -7.937, 21.797], [-4.677, -7.896, 18.557], [-6.303, -6.994, 20.274], [-6.312, -5.143, 21.833], [-6.307, -5.111, 18.596], [-7.93, -4.198, 20.313], [-7.94, -2.32, 21.827], [-7.964, -2.354, 18.589], [-1.475, -9.79, 20.267], [-1.459, -7.936, 21.812], [-1.448, -7.902, 18.582], [-3.074, -6.986, 20.292], [-3.088, -5.135, 21.849], [-3.074, -5.1, 18.622], [-4.704, -4.185, 20.319], [-4.726, -2.308, 21.835], [-4.724, -2.327, 18.604], [-6.338, -1.386, 20.283], [-6.333, 0.49, 21.791], [-6.331, 0.479, 18.552], [1.766, -9.805, 20.264], [1.787, -7.946, 21.804], [1.789, -7.936, 18.567], [0.168, -7.003, 20.293], [0.164, -5.148, 21.846], [0.159, -5.132, 18.617], [-1.463, -4.2, 20.334], [-1.476, -2.319, 21.844], [-1.49, -2.358, 18.618], [-3.1, -1.396, 20.307], [-3.092, 0.486, 21.807], [-3.095, 0.453, 18.577], [0.138, -1.404, 20.295], [0.151, 0.479, 21.794], [0.134, 0.436, 18.554], [-5.91, -1.88, 15.401], [-2.955, -0.924, 15.398], [0.006, 0.022, 15.426], [-5.127, -4.681, 15.402], [-2.155, -3.73, 15.399], [0.821, -2.784, 15.409], [-4.325, -7.486, 15.424], [-1.356, -6.541, 15.402], [1.606, -5.589, 15.4], [-3.489, -10.286, 15.421], [-0.539, -9.334, 15.398], [2.407, -8.382, 15.418], [-5.389, -9.334, 15.516], [-2.43, -8.408, 15.508], [0.525, -7.459, 15.514], [-7.804, -0.932, 15.517], [-1.605, -11.206, 15.518], [1.35, -10.258, 15.514], [-7.003, -3.733, 15.519], [-4.029, -2.808, 15.509], [-1.07, -1.857, 15.502], [-6.205, -6.536, 15.518], [-3.238, -5.609, 15.5], [-0.279, -4.658, 15.502], [-7.813, -0.933, 13.397], [-4.85, 0.0, 13.397], [1.347, -10.266, 13.397], [-7.005, -3.733, 13.397], [-4.041, -2.8, 13.397], [-1.078, -1.867, 13.397], [-6.197, -6.533, 13.397], [-3.233, -5.6, 13.397], [-0.269, -4.666, 13.397], [-5.388, -9.333, 13.397], [-2.425, -8.4, 13.397], [0.539, -7.466, 13.397], [2.425, -8.4, 13.399], [-4.311, -7.466, 13.399], [-1.347, -6.533, 13.399], [3.233, -11.199, 13.399], [-3.502, -10.266, 13.399], [-0.539, -9.333, 13.399], [0.808, -2.8, 13.399], [-5.927, -1.867, 13.399], [-2.964, -0.933, 13.399], [1.616, -5.6, 13.399], [-5.119, -4.666, 13.399], [-2.155, -3.733, 13.399], [3.233, -11.199, 11.282], [-3.502, -10.266, 11.282], [-0.539, -9.333, 11.282], [0.808, -2.8, 11.282], [-5.927, -1.867, 11.282], [-2.964, -0.933, 11.282], [1.616, -5.6, 11.282], [-5.119, -4.666, 11.282], [-2.155, -3.733, 11.282], [2.425, -8.4, 11.282], [-4.311, -7.466, 11.282], [-1.347, -6.533, 11.282], [0.539, -7.466, 11.285], [-6.197, -6.533, 11.285], [-3.233, -5.6, 11.285], [1.347, -10.266, 11.285], [-5.388, -9.333, 11.285], [-2.425, -8.4, 11.285], [-1.078, -1.867, 11.285], [-7.813, -0.933, 11.285], [-1.616, -11.199, 11.285], [-0.269, -4.666, 11.285], [-7.005, -3.733, 11.285], [-4.041, -2.8, 11.285], [1.347, -10.266, 9.178], [-5.388, -9.333, 9.178], [-2.425, -8.4, 9.178], [-1.078, -1.867, 9.178], [-7.813, -0.933, 9.178], [-1.616, -11.199, 9.178], [-0.269, -4.666, 9.178], [-7.005, -3.733, 9.178], [-4.041, -2.8, 9.178], [0.539, -7.466, 9.178], [-6.197, -6.533, 9.178], [-3.233, -5.6, 9.178], [-1.347, -6.533, 9.176], [1.616, -5.6, 9.176], [-5.119, -4.666, 9.176], [-0.539, -9.333, 9.176], [2.425, -8.4, 9.176], [-4.311, -7.466, 9.176], [-2.964, -0.933, 9.176], [3.233, -11.199, 9.176], [-3.502, -10.266, 9.176], [-2.155, -3.733, 9.176], [0.808, -2.8, 9.176], [-5.927, -1.867, 9.176], [-0.539, -9.333, 7.184], [2.425, -8.4, 7.184], [-4.311, -7.466, 7.184], [-2.964, -0.933, 7.184], [0.0, 0.0, 7.184], [-3.502, -10.266, 7.184], [-2.155, -3.733, 7.184], [0.808, -2.8, 7.184], [-5.927, -1.867, 7.184], [-1.347, -6.533, 7.184], [1.616, -5.6, 7.184], [-5.119, -4.666, 7.184], [-3.233, -5.6, 7.026], [-0.269, -4.666, 7.026], [-7.005, -3.733, 7.026], [-2.425, -8.4, 7.026], [0.539, -7.466, 7.026], [-6.197, -6.533, 7.026], [-1.616, -11.199, 7.026], [1.347, -10.266, 7.026], [-5.388, -9.333, 7.026], [-4.041, -2.8, 7.026], [-1.078, -1.867, 7.026], [-7.813, -0.933, 7.026]]}}, {"contact_thickness": "6 planes", "contact_strains": [0.0422, -0.0268], "area_A2": 108.62, "weight": 0.5, "values": {"electron_barrier_eV": 0.282, "hole_barrier_eV": 1.648, "work_function_of_slab_underside_eV": 2.875, "vacuum_level_change_on_adding_sheet_eV": 1.425, "rigid_work_of_separation_J_per_m2": 0.544, "spacing_between_outer_planes_A": 3.156}, "largest_force_eV_per_A": 0.025, "structure_from_learned_potential": {"cell_A": [[-9.699, 0.0, 0.0], [3.233, -11.199, 0.0], [0.0, 0.0, 31.009]], "symbols": ["W", "S", "Se", "W", "S", "Se", "W", "S", "Se", "W", "S", "Se", "W", "S", "Se", "W", "S", "Se", "W", "S", "Se", "W", "S", "Se", "W", "S", "Se", "W", "S", "Se", "W", "S", "Se", "W", "S", "Se", "Ti", "Ti", "Ti", "Ti", "Ti", "Ti", "Ti", "Ti", "Ti", "Ti", "Ti", "Ti", "N", "N", "N", "N", "N", "N", "N", "N", "N", "N", "N", "N", "Ti", "Ti", "Ti", "Ti", "Ti", "Ti", "Ti", "Ti", "Ti", "Ti", "Ti", "Ti", "N", "N", "N", "N", "N", "N", "N", "N", "N", "N", "N", "N", "Ti", "Ti", "Ti", "Ti", "Ti", "Ti", "Ti", "Ti", "Ti", "Ti", "Ti", "Ti", "N", "N", "N", "N", "N", "N", "N", "N", "N", "N", "N", "N", "Ti", "Ti", "Ti", "Ti", "Ti", "Ti", "Ti", "Ti", "Ti", "Ti", "Ti", "Ti", "N", "N", "N", "N", "N", "N", "N", "N", "N", "N", "N", "N", "Ti", "Ti", "Ti", "Ti", "Ti", "Ti", "Ti", "Ti", "Ti", "Ti", "Ti", "Ti", "N", "N", "N", "N", "N", "N", "N", "N", "N", "N", "N", "N", "Ti", "Ti", "Ti", "Ti", "Ti", "Ti", "Ti", "Ti", "Ti", "Ti", "Ti", "Ti", "N", "N", "N", "N", "N", "N", "N", "N", "N", "N", "N", "N"], "positions_A": [[-13.024, -8.804, 22.474], [-13.037, -6.922, 23.993], [-13.054, -6.961, 20.766], [-14.658, -6.005, 22.449], [-14.642, -4.124, 23.956], [-14.66, -4.166, 20.716], [-16.26, -3.21, 22.419], [-16.242, -1.354, 23.968], [-16.241, -1.338, 20.738], [-9.802, -8.792, 22.476], [-9.822, -6.914, 23.996], [-9.818, -6.932, 20.777], [-11.436, -5.989, 22.44], [-11.43, -4.115, 23.953], [-11.424, -4.128, 20.714], [-13.036, -3.197, 22.399], [-13.024, -1.349, 23.957], [-13.007, -1.305, 20.717], [-14.63, -0.404, 22.431], [-14.641, 1.448, 23.999], [-14.637, 1.478, 20.772], [-6.561, -8.803, 22.491], [-6.573, -6.92, 24.004], [-6.587, -6.959, 20.792], [-8.2, -5.996, 22.463], [-8.189, -4.117, 23.968], [-8.19, -4.145, 20.747], [-9.806, -3.196, 22.421], [-9.793, -1.344, 23.973], [-9.772, -1.306, 20.752], [-11.405, -0.395, 22.443], [-11.418, 1.455, 24.006], [-11.403, 1.497, 20.792], [-8.162, -0.41, 22.452], [-8.168, 1.448, 24.009], [-8.169, 1.463, 20.795], [-5.938, -1.858, 17.53], [-2.975, -0.948, 17.538], [-0.006, -0.01, 17.517], [-5.112, -4.652, 17.538], [-2.144, -3.743, 17.536], [0.81, -2.803, 17.518], [-4.3, -7.456, 17.521], [-1.336, -6.54, 17.52], [1.625, -5.596, 17.517], [-3.509, -10.261, 17.518], [-0.546, -9.344, 17.52], [2.426, -8.403, 17.519], [-5.393, -9.326, 17.622], [-2.421, -8.397, 17.634], [0.553, -7.473, 17.626], [-7.82, -0.927, 17.63], [-1.62, -11.201, 17.637], [1.345, -10.275, 17.624], [-6.995, -3.726, 17.632], [-4.038, -2.799, 17.64], [-1.082, -1.874, 17.635], [-6.184, -6.524, 17.624], [-3.223, -5.595, 17.64], [-0.257, -4.672, 17.635], [-7.813, -0.933, 15.503], [-4.85, 0.0, 15.503], [1.347, -10.266, 15.503], [-7.005, -3.733, 15.503], [-4.041, -2.8, 15.503], [-1.078, -1.867, 15.503], [-6.197, -6.533, 15.503], [-3.233, -5.6, 15.503], [-0.269, -4.666, 15.503], [-5.388, -9.333, 15.503], [-2.425, -8.4, 15.503], [0.539, -7.466, 15.503], [2.425, -8.4, 15.52], [-4.311, -7.466, 15.52], [-1.347, -6.533, 15.52], [3.233, -11.199, 15.52], [-3.502, -10.266, 15.52], [-0.539, -9.333, 15.52], [0.808, -2.8, 15.52], [-5.927, -1.867, 15.52], [-2.964, -0.933, 15.52], [1.616, -5.6, 15.52], [-5.119, -4.666, 15.52], [-2.155, -3.733, 15.52], [3.233, -11.199, 13.421], [-3.502, -10.266, 13.421], [-0.539, -9.333, 13.421], [0.808, -2.8, 13.421], [-5.927, -1.867, 13.421], [-2.964, -0.933, 13.421], [1.616, -5.6, 13.421], [-5.119, -4.666, 13.421], [-2.155, -3.733, 13.421], [2.425, -8.4, 13.421], [-4.311, -7.466, 13.421], [-1.347, -6.533, 13.421], [0.539, -7.466, 13.372], [-6.197, -6.533, 13.372], [-3.233, -5.6, 13.372], [1.347, -10.266, 13.372], [-5.388, -9.333, 13.372], [-2.425, -8.4, 13.372], [-1.078, -1.867, 13.372], [-7.813, -0.933, 13.372], [-1.616, -11.199, 13.372], [-0.269, -4.666, 13.372], [-7.005, -3.733, 13.372], [-4.041, -2.8, 13.372], [1.347, -10.266, 11.253], [-5.388, -9.333, 11.253], [-2.425, -8.4, 11.253], [-1.078, -1.867, 11.253], [-7.813, -0.933, 11.253], [-1.616, -11.199, 11.253], [-0.269, -4.666, 11.253], [-7.005, -3.733, 11.253], [-4.041, -2.8, 11.253], [0.539, -7.466, 11.253], [-6.197, -6.533, 11.253], [-3.233, -5.6, 11.253], [-1.347, -6.533, 11.295], [1.616, -5.6, 11.295], [-5.119, -4.666, 11.295], [-0.539, -9.333, 11.295], [2.425, -8.4, 11.295], [-4.311, -7.466, 11.295], [-2.964, -0.933, 11.295], [3.233, -11.199, 11.295], [-3.502, -10.266, 11.295], [-2.155, -3.733, 11.295], [0.808, -2.8, 11.295], [-5.927, -1.867, 11.295], [-0.539, -9.333, 9.172], [2.425, -8.4, 9.172], [-4.311, -7.466, 9.172], [-2.964, -0.933, 9.172], [0.0, 0.0, 9.172], [-3.502, -10.266, 9.172], [-2.155, -3.733, 9.172], [0.808, -2.8, 9.172], [-5.927, -1.867, 9.172], [-1.347, -6.533, 9.172], [1.616, -5.6, 9.172], [-5.119, -4.666, 9.172], [-3.233, -5.6, 9.154], [-0.269, -4.666, 9.154], [-7.005, -3.733, 9.154], [-2.425, -8.4, 9.154], [0.539, -7.466, 9.154], [-6.197, -6.533, 9.154], [-1.616, -11.199, 9.154], [1.347, -10.266, 9.154], [-5.388, -9.333, 9.154], [-4.041, -2.8, 9.154], [-1.078, -1.867, 9.154], [-7.813, -0.933, 9.154], [-2.425, -8.4, 7.175], [0.539, -7.466, 7.175], [-6.197, -6.533, 7.175], [-1.616, -11.199, 7.175], [1.347, -10.266, 7.175], [-5.388, -9.333, 7.175], [-4.041, -2.8, 7.175], [-1.078, -1.867, 7.175], [-7.813, -0.933, 7.175], [-3.233, -5.6, 7.175], [-0.269, -4.666, 7.175], [-7.005, -3.733, 7.175], [-5.119, -4.666, 7.0], [-2.155, -3.733, 7.0], [0.808, -2.8, 7.0], [-4.311, -7.466, 7.0], [-1.347, -6.533, 7.0], [1.616, -5.6, 7.0], [-3.502, -10.266, 7.0], [-0.539, -9.333, 7.0], [2.425, -8.4, 7.0], [-5.927, -1.867, 7.0], [-2.964, -0.933, 7.0], [3.233, -11.199, 7.0]]}, "structure_after_dft": {"cell_A": [[-9.699, 0.0, 0.0], [3.233, -11.199, 0.0], [0.0, 0.0, 31.009]], "symbols": ["W", "S", "Se", "W", "S", "Se", "W", "S", "Se", "W", "S", "Se", "W", "S", "Se", "W", "S", "Se", "W", "S", "Se", "W", "S", "Se", "W", "S", "Se", "W", "S", "Se", "W", "S", "Se", "W", "S", "Se", "Ti", "Ti", "Ti", "Ti", "Ti", "Ti", "Ti", "Ti", "Ti", "Ti", "Ti", "Ti", "N", "N", "N", "N", "N", "N", "N", "N", "N", "N", "N", "N", "Ti", "Ti", "Ti", "Ti", "Ti", "Ti", "Ti", "Ti", "Ti", "Ti", "Ti", "Ti", "N", "N", "N", "N", "N", "N", "N", "N", "N", "N", "N", "N", "Ti", "Ti", "Ti", "Ti", "Ti", "Ti", "Ti", "Ti", "Ti", "Ti", "Ti", "Ti", "N", "N", "N", "N", "N", "N", "N", "N", "N", "N", "N", "N", "Ti", "Ti", "Ti", "Ti", "Ti", "Ti", "Ti", "Ti", "Ti", "Ti", "Ti", "Ti", "N", "N", "N", "N", "N", "N", "N", "N", "N", "N", "N", "N", "Ti", "Ti", "Ti", "Ti", "Ti", "Ti", "Ti", "Ti", "Ti", "Ti", "Ti", "Ti", "N", "N", "N", "N", "N", "N", "N", "N", "N", "N", "N", "N", "Ti", "Ti", "Ti", "Ti", "Ti", "Ti", "Ti", "Ti", "Ti", "Ti", "Ti", "Ti", "N", "N", "N", "N", "N", "N", "N", "N", "N", "N", "N", "N"], "positions_A": [[-13.021, -8.8, 22.438], [-13.031, -6.924, 23.954], [-13.052, -6.954, 20.717], [-14.652, -6.004, 22.423], [-14.64, -4.122, 23.923], [-14.657, -4.164, 20.685], [-16.259, -3.205, 22.393], [-16.239, -1.345, 23.93], [-16.239, -1.338, 20.694], [-9.796, -8.786, 22.441], [-9.815, -6.912, 23.96], [-9.814, -6.927, 20.728], [-11.428, -5.988, 22.412], [-11.423, -4.112, 23.92], [-11.423, -4.126, 20.68], [-13.032, -3.192, 22.377], [-13.02, -1.338, 23.922], [-13.005, -1.304, 20.683], [-14.629, -0.396, 22.399], [-14.636, 1.455, 23.957], [-14.631, 1.485, 20.72], [-6.555, -8.8, 22.457], [-6.568, -6.921, 23.97], [-6.58, -6.954, 20.744], [-8.192, -5.995, 22.433], [-8.185, -4.114, 23.934], [-8.188, -4.145, 20.703], [-9.801, -3.19, 22.394], [-9.787, -1.335, 23.936], [-9.775, -1.304, 20.705], [-11.401, -0.388, 22.413], [-11.412, 1.463, 23.97], [-11.398, 1.5, 20.742], [-8.159, -0.403, 22.418], [-8.163, 1.452, 23.97], [-8.166, 1.468, 20.741], [-5.941, -1.85, 17.505], [-2.976, -0.948, 17.512], [-0.007, -0.009, 17.493], [-5.113, -4.646, 17.511], [-2.142, -3.747, 17.51], [0.81, -2.803, 17.49], [-4.301, -7.452, 17.498], [-1.333, -6.544, 17.492], [1.624, -5.594, 17.488], [-3.512, -10.256, 17.491], [-0.548, -9.345, 17.494], [2.424, -8.4, 17.49], [-5.398, -9.325, 17.604], [-2.425, -8.398, 17.62], [0.55, -7.474, 17.612], [-7.825, -0.927, 17.616], [-1.624, -11.201, 17.62], [1.342, -10.276, 17.605], [-7.0, -3.726, 17.615], [-4.041, -2.8, 17.618], [-1.082, -1.875, 17.612], [-6.19, -6.524, 17.604], [-3.226, -5.597, 17.618], [-0.259, -4.673, 17.62], [-7.813, -0.933, 15.482], [-4.85, 0.0, 15.482], [1.347, -10.266, 15.482], [-7.005, -3.733, 15.482], [-4.041, -2.8, 15.482], [-1.078, -1.867, 15.482], [-6.197, -6.533, 15.482], [-3.233, -5.6, 15.482], [-0.269, -4.666, 15.482], [-5.388, -9.333, 15.482], [-2.425, -8.4, 15.482], [0.539, -7.466, 15.482], [2.425, -8.4, 15.515], [-4.311, -7.466, 15.515], [-1.347, -6.533, 15.515], [3.233, -11.199, 15.515], [-3.502, -10.266, 15.515], [-0.539, -9.333, 15.515], [0.808, -2.8, 15.515], [-5.927, -1.867, 15.515], [-2.964, -0.933, 15.515], [1.616, -5.6, 15.515], [-5.119, -4.666, 15.515], [-2.155, -3.733, 15.515], [3.233, -11.199, 13.417], [-3.502, -10.266, 13.417], [-0.539, -9.333, 13.417], [0.808, -2.8, 13.417], [-5.927, -1.867, 13.417], [-2.964, -0.933, 13.417], [1.616, -5.6, 13.417], [-5.119, -4.666, 13.417], [-2.155, -3.733, 13.417], [2.425, -8.4, 13.417], [-4.311, -7.466, 13.417], [-1.347, -6.533, 13.417], [0.539, -7.466, 13.372], [-6.197, -6.533, 13.372], [-3.233, -5.6, 13.372], [1.347, -10.266, 13.372], [-5.388, -9.333, 13.372], [-2.425, -8.4, 13.372], [-1.078, -1.867, 13.372], [-7.813, -0.933, 13.372], [-1.616, -11.199, 13.372], [-0.269, -4.666, 13.372], [-7.005, -3.733, 13.372], [-4.041, -2.8, 13.372], [1.347, -10.266, 11.265], [-5.388, -9.333, 11.265], [-2.425, -8.4, 11.265], [-1.078, -1.867, 11.265], [-7.813, -0.933, 11.265], [-1.616, -11.199, 11.265], [-0.269, -4.666, 11.265], [-7.005, -3.733, 11.265], [-4.041, -2.8, 11.265], [0.539, -7.466, 11.265], [-6.197, -6.533, 11.265], [-3.233, -5.6, 11.265], [-1.347, -6.533, 11.312], [1.616, -5.6, 11.312], [-5.119, -4.666, 11.312], [-0.539, -9.333, 11.312], [2.425, -8.4, 11.312], [-4.311, -7.466, 11.312], [-2.964, -0.933, 11.312], [3.233, -11.199, 11.312], [-3.502, -10.266, 11.312], [-2.155, -3.733, 11.312], [0.808, -2.8, 11.312], [-5.927, -1.867, 11.312], [-0.539, -9.333, 9.206], [2.425, -8.4, 9.206], [-4.311, -7.466, 9.206], [-2.964, -0.933, 9.206], [0.0, 0.0, 9.206], [-3.502, -10.266, 9.206], [-2.155, -3.733, 9.206], [0.808, -2.8, 9.206], [-5.927, -1.867, 9.206], [-1.347, -6.533, 9.206], [1.616, -5.6, 9.206], [-5.119, -4.666, 9.206], [-3.233, -5.6, 9.171], [-0.269, -4.666, 9.171], [-7.005, -3.733, 9.171], [-2.425, -8.4, 9.171], [0.539, -7.466, 9.171], [-6.197, -6.533, 9.171], [-1.616, -11.199, 9.171], [1.347, -10.266, 9.171], [-5.388, -9.333, 9.171], [-4.041, -2.8, 9.171], [-1.078, -1.867, 9.171], [-7.813, -0.933, 9.171], [-2.425, -8.4, 7.202], [0.539, -7.466, 7.202], [-6.197, -6.533, 7.202], [-1.616, -11.199, 7.202], [1.347, -10.266, 7.202], [-5.388, -9.333, 7.202], [-4.041, -2.8, 7.202], [-1.078, -1.867, 7.202], [-7.813, -0.933, 7.202], [-3.233, -5.6, 7.202], [-0.269, -4.666, 7.202], [-7.005, -3.733, 7.202], [-5.119, -4.666, 7.038], [-2.155, -3.733, 7.038], [0.808, -2.8, 7.038], [-4.311, -7.466, 7.038], [-1.347, -6.533, 7.038], [1.616, -5.6, 7.038], [-3.502, -10.266, 7.038], [-0.539, -9.333, 7.038], [2.425, -8.4, 7.038], [-5.927, -1.867, 7.038], [-2.964, -0.933, 7.038], [3.233, -11.199, 7.038]]}}], "notes_on_the_results": {"notes": ["the sheet is polar, so its ionisation energy and affinity are those of the side that faces the contact; on the free sheet's far side the vacuum level differs from that side's by +0.71 eV, in r²SCAN"]}, "run_times": ["starting structure from the learned potential PET-MAD, 2 runs (156 to 180 atoms): 54 to 76 s each on 16 vCPUs (AMD EPYC).", "r²SCAN+rVV10 relaxation in our DFT code, 2 runs (156 to 180 atoms): 249 to 512 s each on 60 vCPUs (AMD EPYC).", "r²SCAN+rVV10 single point in our DFT code, 2 runs (156 to 180 atoms): 302 to 353 s each on 60 vCPUs (AMD EPYC).", "r²SCAN+rVV10 single points on the whole and its two parts in our DFT code, 2 runs (156 to 180 atoms): 195 to 362 s each on 60 vCPUs (AMD EPYC)."]}